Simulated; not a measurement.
{"formula": "Ba2ZnSi2O7", "space_group": "C2/c", "property": "point defect", "of": {"defect": "La on Ba's site"}, "method": {"name": "DD-RSH-CAM supercell at one k-point, with the atoms held where r²SCAN left them after a search in PBEsol, and corrected for its size", "program": "VASP 6.6.1, with our DFT code for the band gap and the permittivities, and pydefect 0.10.1 for the correction", "known_error": "Seventeen donors' levels were 0.19 eV from measured ones on average, but the six deeper than 0.1 eV were 0.4 off and the worst 1.7."}, "notes": ["Charges from +1 to −1 were calculated, in a supercell of 72 atoms whose images lie 9.6 Å apart. There, at one mean-value k-point, away from Γ, VASP relaxed eleven defect structures with PBEsol, and then, with r²SCAN, the best at each charge that the defect held. A relaxation stops, often at its first step in the second functional, once it is predicted to gain under 4 meV more in the first or 8 meV in the second, and that gain is counted. One that runs out of steps may have up to 50 meV left. The size correction (after Kumagai and Oba) uses a static permittivity of 7.6 to 9.8 by axis.", "VASP then ran DD-RSH-CAM on four of the defect's structures and on the perfect cell, with the atoms held. Those are the states that were stable in r²SCAN or might become so, with any other spin that lay lowest in PBEsol but that neither of the two could hold, and the hybrid hasn't tested any other charge. The valence-band top is the perfect cell's highest level, moved by r²SCAN's step from its k-point to the true top, and the gap of 8.1 eV is DD-RSH-CAM's by our DFT code. DD-RSH-CAM's share of exact exchange falls from 100% at short range to 33% at long range, which is the inverse of the crystal's electronic permittivity, and is half way between at 0.3 Å.", "Only the nearest neighbours are listed, so longer bonds may be left out.", "In our tests on nine oxides of Zn, Cd or main-group metals, DD-RSH-CAM's gap was always wider than the measured one, by 0.7 eV on average. So this gap may be too wide, and levels may lie nearer one edge or both than is given.", "The remaining notes are on the crystal's structure and ground state.", "The gap in r²SCAN is typically 20 to 30% too narrow, by our tests."], "caution": "Some of these results are doubtful; see the notes after them.", "values": {"host_band_gap_eV": 8.08, "stable_charges": null, "transition_levels": [{"charges": "+1/0", "above_valence_band_eV": null, "below_conduction_band_eV": null}]}, "structure": {"cell": {"a": 8.44, "b": 10.74, "c": 8.448, "beta": 111.07}, "sites": [["Ba", "8f", 0.2263, 0.0424, 0.4738], ["Zn", "4e", 0, 0.7416, 0.25], ["Si", "8f", 0.1141, 0.2816, 0.1371], ["O", "4e", 0, 0.3333, 0.25], ["O", "8f", 0.0286, 0.3525, 0.9555], ["O", "8f", 0.1093, 0.1323, 0.1322], ["O", "8f", 0.199, 0.1573, 0.7649]], "relaxed_in": "r²SCAN", "starting_structure": "a measured one from the Crystallography Open Database"}, "ground_state": {"method": "r²SCAN", "program": "our DFT code", "energy_above_hull_meV_per_atom": 0, "magnetic_order": "none"}, "notes_on_the_results": {"notes": ["The study in r²SCAN has these doubts. At a charge of 0 the electron settles on La, whose empty 4f levels r²SCAN puts too low, so that charge's energy and levels aren't settled. The hybrid ran only on its structures, so a level beside a charge of 0 isn't settled here either.", "As the Fermi level rises through the gap, the defect's charge seems to go from +1 to 0. (+1/0) isn't settled, and came out 7.04 eV above the valence-band top and 1.04 eV below the conduction-band bottom. No negative state was found to be stable in the gap (but no starting structure put a second electron into the first one's distortion).", "Counting from the valence-band top, the study from r²SCAN's energies, in HSE06's gap of 5.9 eV, has (+1/0) at 4.28 eV. That puts (+1/0) 1.63 eV below HSE06's conduction-band bottom. That study's energy at a charge of 0 isn't plain r²SCAN's, whose self-interaction tends to spread a carrier. The trapped electron's energy is taken from its orbital, as calculated in the same structure without that carrier. Not all of that study's levels are settled.", "At a charge of +1, it has 8 O at 2.46 to 2.87 Å, where Ba had 8 O at 2.69 to 2.95 Å. At a charge of 0, with one unpaired electron and 64% of the atoms' spin on one La, it has 8 O at 2.59 to 2.86 Å, where Ba had 8 O at 2.69 to 2.95 Å.", "At a charge of −1, DD-RSH-CAM leaves a force of 0.8 eV/Å, net of any in the perfect cell, on an atom of a localised state that misses being stable by 0.30 eV, so that state might gain up to some tenths of an eV by relaxing. With self-interaction taken out, the study in r²SCAN traps an electron 1.63 eV from the conduction-band bottom, at a charge of 0. Methods can differ by half an eV or more on such a carrier, even on one structure.", "Where La has a partly filled d or f shell, its levels are less sure, since its structures and spins come from semilocal functionals, and a hybrid too can misplace such a shell. At a charge of −1 the extra electrons spread widely from each of the search's usual starting structures that settled in PBEsol, whose conduction band lies too low. So four distorted starting structures were relaxed again at a k-point where that band lies 0.38 eV higher. The lowest structure that kept those electrons localised was relaxed in r²SCAN at the usual k-point, and kept them there too."]}, "run_times": {"this_property": ["Our DFT code, r²SCAN DFPT permittivity and Born charges with their ground state (24 atoms, 30 k-points, further k-points of its own for the field's response): 23 s on 16 vCPUs (AMD EPYC).", "Our DFT code, RPA@r²SCAN dielectric matrix at one q-point with its ground state (24 atoms, 2 k-points, 1,491 empty bands, 150 eV screening cutoff): 40 s on 16 vCPUs (AMD EPYC).", "Our DFT code, DD-RSH-CAM single point (24 atoms, 18 k-points): 65 s on 16 vCPUs (AMD EPYC).", "Our DFT code, DD-RSH-CAM's screened stand-in single point with band energies (24 atoms, 18 k-points, bands at 1 k-point): 87 s on 16 vCPUs (AMD EPYC).", "Our DFT code, r²SCAN single point (24 atoms, 30 k-points): 13 s on 4 vCPUs (AMD EPYC).", "Our DFT code, HSE06 single point with band energies (24 atoms, 18 k-points, bands at 1 k-point): 77 s on 16 vCPUs (AMD EPYC).", "Our DFT code, r²SCAN single point with band energies (24 atoms, 63 k-points, bands at 4 k-points): 9 s on 16 vCPUs (AMD EPYC).", "Our DFT code, r²SCAN DFPT Γ-point phonons, permittivity and Born charges with their ground state (24 atoms, 30 k-points, further k-points of its own for the field's response): 55 s on 16 vCPUs (Intel Xeon).", "pydefect, finite-size charge corrections, 19 runs: 3 to 4 s each on 4 vCPUs (AMD EPYC), summing to 58 s.", "Its runs, timed or not, include those on the perfect crystal, and the semilocal search for the defect's structures."]}}